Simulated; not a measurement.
{"formula": "La3In2Al", "space_group": "P-3m1", "property": "orbital make-up of the electronic states", "method": {"name": "r²SCAN, with Löwdin's projections of the states", "program": "our DFT code", "known_error": "In our tests on 61 crystals, our DFT code and VASP agreed within 0.05 eV on a centre and 1 point on a share nine times in ten, but another choice of orbitals often changes a share by 10 to 60% of itself, and typically moves a centre by 0.1 eV, or by 0.3 for an early metal's d and 0.7 for a metal's p."}, "notes": ["Our DFT code projects the states on free atoms' orbitals, made orthogonal by Löwdin's method, and our own script averages over energy, so counts and shares are approximate.", "A shell's centre is the mean energy of the middle 80% of its filled states, over all its element's atoms, and its marks are the means around their 10% and 90% points. Its count includes its share of the bonds, so a formally empty shell has one too.", "Energies are from the Fermi level, and states are counted down to −12 eV, or −17 for La 5d, In 5s, In 5p and Al 3p. A shell may have gaps between its marks, so its centre is a mean and needn't be a level. Weight in a distant band can pull a mark far out, and the centre too.", "Densities of states are of both spins, and are converged to about 5%, except beside narrow peaks and in dips. Those at the Fermi level are averaged over about 0.1 eV, so beside a steep edge they take in its tail.", "The rest of the states lies in shells that aren't named, such as most elements' outer s, or in no orbital, as between the atoms. Most metals' empty p shells aren't projected on, so their neighbours' counts and shares take in part of that weight.", "The d shell of La is wide enough to take in part of the neighbours' states, so its weight in the filled states and at the Fermi level can be too high.", "The f shell of La is empty in the free atom, so its count is mixed in from other states, and its weight in the filled states and at the Fermi level depends much on the projection.", "These states are calculated without spin–orbit coupling, which would split In 5p."], "structure": {"cell": {"a": 5.534, "c": 13.56}, "sites": [["La", "2c", 0, 0, 0.2456], ["La", "2d", "1/3", "2/3", 0.0832], ["La", "2d", "1/3", "2/3", 0.588], ["In", "1a", 0, 0, 0], ["In", "1b", 0, 0, 0.5], ["In", "2d", "1/3", "2/3", 0.3344], ["Al", "2d", "1/3", "2/3", 0.8348]], "relaxed_in": "r²SCAN", "starting_structure": "a calculated one from the Alexandria database"}, "values": {"filled_shells": {"La 5d": {"electrons_per_atom": 2.2, "centre_eV": -1.78, "lower_mark_eV": -5.1, "upper_mark_eV": -0.3}, "La 4f": {"electrons_per_atom": 0.1, "centre_eV": -1.0, "lower_mark_eV": -3.2, "upper_mark_eV": -0.2}, "In 5s": {"electrons_per_atom": 1.2, "centre_eV": -5.39, "lower_mark_eV": -6.2, "upper_mark_eV": -3.6}, "In 5p": {"electrons_per_atom": 1.9, "centre_eV": -1.5, "lower_mark_eV": -3.6, "upper_mark_eV": -0.4}, "Al 3p": {"electrons_per_atom": 1.9, "centre_eV": -1.42, "lower_mark_eV": -3.3, "upper_mark_eV": -0.4}}, "states_at_the_fermi_level_per_eV_per_atom": 0.35, "mean_states_per_eV_per_atom_in_ranges_from_the_fermi_level": {"−1.5 to 0 eV": 0.75, "−0.3 to 0 eV": 0.55, "0 to 0.3 eV": 0.32, "0 to 1.5 eV": 1.21}, "shares_at_the_fermi_level_percent": {"La 5d": 63, "In 5p": 14, "Al 3p": 9, "La 4f": 7, "In 5s": 3, "the rest": 4}, "states_at_the_fermi_level_per_eV_per_atom_of_its_element": {"La 5d": 0.44, "La 4f": 0.05, "In 5s": 0.033, "In 5p": 0.15, "Al 3p": 0.18}}, "ground_state": {"method": "r²SCAN", "program": "our DFT code", "energy_above_hull_meV_per_atom": 50, "magnetic_order": "none"}, "notes_on_the_results": {"notes": ["Within 1.5 eV of the Fermi level the density of states, per eV and atom and averaged over about 0.1 eV, is highest (2.21) at +0.80 eV. Within 1.5 eV of the Fermi level it is lowest (0.32) at +0.20 eV."]}, "run_times": {"this_property": ["Our DFT code, r²SCAN single point with density of states (12 atoms, 192 k-points, 980-point k-mesh for the density of states): 28 s on 16 vCPUs (AMD EPYC)."]}}